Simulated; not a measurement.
{"formula": "ZrIr", "space_group": "Pm-3m", "property": "formation and cohesive energy", "units": {"formation energy": "eV per atom", "cohesive energy": "eV per atom"}, "notes": ["These energies are for 0 K, without zero-point motion, and without spin–orbit coupling unless their method names it.", "The starting structure is a calculated one from the Materials Project, with 2 atoms in the primitive cell.", "Each ground state has the lowest of a few collinear magnetic orders, which needn't be the real crystal's.", "A method without structure_from relaxed the crystal itself. Its time sums all of its runs on this crystal, with any search of magnetic orders. A method with structure_from starts from that ground state, whose runs its time leaves out, and so does one with relaxed_again_from, which then relaxes the crystal by its own method. Runs on elements and free atoms, which many crystals share, are mostly left out too. Machines differ, so like runs' times can differ severalfold. K-points are counted before symmetry."], "notes_on_several_methods": [{"methods": ["r²SCAN", "r²SCAN, corrected for spin–orbit coupling"], "note": "Its formation energy is from ω-Zr (space group P6/mmm, lower in r²SCAN than its usual form) and fcc Ir (space group Fm-3m)."}], "calculated": {"learned potentials": [{"method": "MACE-MPA-0 (a learned potential that was trained on PBE), at its own relaxed structure and not DFT's", "program": "UPET 0.3.1; MACE 0.3.16; ASE 3.30", "values": {"formation energy": -0.764}, "vCPU_hours": 0.46, "longest_run": "The learned potentials MACE-MPA-0, PET-MAD, PET-OMat and PET-OMATPES, relaxation in each (70 atoms): 63 s on 4 vCPUs (AMD EPYC)", "time_is_shared_with": ["PET-MAD", "PET-OMATPES", "PET-OMat"]}, {"method": "PET-MAD (a learned potential that was trained on r²SCAN), at its own relaxed structure and not DFT's", "program": "UPET 0.3.1; MACE 0.3.16; ASE 3.30", "values": {"formation energy": -0.844}, "vCPU_hours": 0.46, "longest_run": "The learned potentials MACE-MPA-0, PET-MAD, PET-OMat and PET-OMATPES, relaxation in each (70 atoms): 63 s on 4 vCPUs (AMD EPYC)", "time_is_shared_with": ["PET-OMATPES", "PET-OMat", "MACE-MPA-0"]}, {"method": "PET-OMat (a learned potential that was trained on PBE), at its own relaxed structure and not DFT's", "program": "UPET 0.3.1; MACE 0.3.16; ASE 3.30", "values": {"formation energy": -0.791}, "vCPU_hours": 0.46, "longest_run": "The learned potentials MACE-MPA-0, PET-MAD, PET-OMat and PET-OMATPES, relaxation in each (70 atoms): 63 s on 4 vCPUs (AMD EPYC)", "time_is_shared_with": ["PET-MAD", "PET-OMATPES", "MACE-MPA-0"]}, {"method": "PET-OMATPES (a learned potential that was trained on r²SCAN), at its own relaxed structure and not DFT's", "program": "UPET 0.3.1; MACE 0.3.16; ASE 3.30", "values": {"formation energy": -0.87}, "vCPU_hours": 0.46, "longest_run": "The learned potentials MACE-MPA-0, PET-MAD, PET-OMat and PET-OMATPES, relaxation in each (70 atoms): 63 s on 4 vCPUs (AMD EPYC)", "time_is_shared_with": ["PET-MAD", "PET-OMat", "MACE-MPA-0"]}], "the local density approximation": [{"method": "LDA", "program": "our DFT code", "notes": ["Its PAW files were made for PBE, and in tests two programs' LDA formation energies typically differed by 0.01 eV per atom, and by 0.02 in oxides."], "values": {"formation energy": -0.771}, "magnetic_order": "none", "vCPU_hours": 0.17, "longest_run": "Our DFT code, LDA relaxation (2 atoms, 6,912 k-points, 5 steps): 15 s on 4 vCPUs (AMD EPYC)"}], "GGAs": [{"method": "BLYP", "program": "our DFT code", "values": {"formation energy": -0.895}, "magnetic_order": "none", "vCPU_hours": 0.16, "longest_run": "Our DFT code, BLYP relaxation (2 atoms, 5,488 k-points, 5 steps): 14 s on 4 vCPUs (AMD EPYC)"}, {"method": "PBE", "program": "VASP 6.6.1", "values": {"formation energy": -0.793}, "magnetic_order": "none"}, {"method": "PBE", "program": "our DFT code", "values": {"formation energy": -0.785}, "magnetic_order": "none", "vCPU_hours": 0.17, "longest_run": "Our DFT code, PBE relaxation (2 atoms, 5,488 k-points, 5 steps): 15 s on 4 vCPUs (AMD EPYC)"}, {"method": "PBEsol", "program": "our DFT code", "values": {"formation energy": -0.763}, "magnetic_order": "none", "vCPU_hours": 0.15, "longest_run": "Our DFT code, PBEsol single point (4 atoms, 1,024 k-points, spin-polarised, light settings): 14 s on 4 vCPUs (AMD EPYC)"}, {"method": "PBEsol", "program": "VASP 6.6.1", "values": {"formation energy": -0.766}, "magnetic_order": "none"}, {"method": "revPBE", "program": "our DFT code", "values": {"formation energy": -0.783}, "magnetic_order": "none", "vCPU_hours": 0.16, "longest_run": "Our DFT code, revPBE relaxation (2 atoms, 5,488 k-points, 5 steps): 14 s on 4 vCPUs (AMD EPYC)"}, {"method": "RPBE", "program": "our DFT code", "values": {"formation energy": -0.783}, "magnetic_order": "none", "vCPU_hours": 0.17, "longest_run": "Our DFT code, RPBE relaxation (2 atoms, 5,488 k-points, 5 steps): 16 s on 4 vCPUs (AMD EPYC)"}], "GGAs with dispersion forces": [{"method": "BEEF-vdW", "program": "VASP 6.6.1", "values": {"formation energy": -0.801}, "magnetic_order": "none"}, {"method": "optB86b-vdW", "program": "VASP 6.6.1", "values": {"formation energy": -0.808}, "magnetic_order": "none"}, {"method": "optB88-vdW", "program": "VASP 6.6.1", "values": {"formation energy": -0.86}, "magnetic_order": "none"}, {"method": "PBE+D3", "program": "our DFT code", "values": {"formation energy": -0.788}, "magnetic_order": "none", "vCPU_hours": 0.15, "longest_run": "Our DFT code, PBE+D3 relaxation (2 atoms, 5,488 k-points, 5 steps): 16 s on 4 vCPUs (AMD EPYC)"}, {"method": "rev-vdW-DF2", "program": "VASP 6.6.1", "values": {"formation energy": -0.81}, "magnetic_order": "none"}, {"method": "revPBE+D3", "program": "our DFT code", "values": {"formation energy": -0.785}, "magnetic_order": "none", "vCPU_hours": 0.16, "longest_run": "Our DFT code, revPBE+D3 relaxation (2 atoms, 6,912 k-points, 5 steps): 18 s on 4 vCPUs (AMD EPYC)"}, {"method": "rVV10", "program": "VASP 6.6.1", "values": {"formation energy": -0.801}, "magnetic_order": "none"}, {"method": "vdW-DF-cx", "program": "VASP 6.6.1", "values": {"formation energy": -0.791}, "magnetic_order": "none"}, {"method": "vdW-DF2", "program": "VASP 6.6.1", "values": {"formation energy": -0.896}, "magnetic_order": "none"}, {"method": "vdW-DF3-opt2", "program": "VASP 6.6.1", "values": {"formation energy": -0.81}, "magnetic_order": "none"}, {"method": "BEEF-vdW, with its ensemble's spread", "program": "VASP 6.6.1", "relaxed_again_from": "r²SCAN", "uncertainty_of_the_calculation": {"formation energy": 0.1}, "values": {"formation energy": -0.801}}], "meta-GGAs": [{"method": "MS2", "program": "VASP 6.6.1", "values": {"formation energy": -0.757}, "magnetic_order": "none"}, {"method": "OFR2", "program": "VASP 6.6.1", "notes": ["In our tests this functional took one or more elements, which it isn't run on, to energies that seem too low by over 0.1 eV per atom. A compound could do the same."], "values": {"formation energy": -0.829}, "magnetic_order": "none"}, {"method": "revTPSS", "program": "VASP 6.6.1", "notes": ["In our tests this functional took one or more elements, which it isn't run on, to energies that seem too low by over 0.1 eV per atom. A compound could do the same."], "values": {"formation energy": -0.736}, "magnetic_order": "none"}, {"method": "r²SCAN", "program": "our DFT code", "values": {"formation energy": -0.843, "cohesive energy": 7.25}, "magnetic_order": "none", "vCPU_hours": 0.23, "longest_run": "Our DFT code, r²SCAN relaxation (2 atoms, 5,488 k-points, spin-polarised, 5 steps): 27 s on 4 vCPUs (AMD EPYC)"}, {"method": "r²SCAN", "program": "VASP 6.6.1", "values": {"formation energy": -0.846, "cohesive energy": 7.23}, "magnetic_order": "none"}, {"method": "r²SCAN", "program": "ABINIT 10.8.3", "values": {"formation energy": -0.863}, "magnetic_order": "none"}, {"method": "r²SCAN+D3", "program": "our DFT code", "values": {"formation energy": -0.844}, "magnetic_order": "none", "vCPU_hours": 0.25, "longest_run": "Our DFT code, r²SCAN+D3 relaxation (2 atoms, 5,488 k-points, spin-polarised, 5 steps): 25 s on 4 vCPUs (AMD EPYC)"}, {"method": "r²SCAN+D4", "program": "our DFT code", "values": {"formation energy": -0.833}, "magnetic_order": "none", "vCPU_hours": 0.24, "longest_run": "Our DFT code, r²SCAN+D4 relaxation (2 atoms, 5,488 k-points, spin-polarised, 5 steps): 27 s on 4 vCPUs (AMD EPYC)"}, {"method": "r²SCAN+rVV10", "program": "our DFT code", "notes": ["Its formation energy is from ω-Zr (space group P6/mmm, lower in r²SCAN+rVV10 than its usual form) and fcc Ir (space group Fm-3m)."], "values": {"formation energy": -0.827, "cohesive energy": 7.62}, "magnetic_order": "none", "vCPU_hours": 0.45, "longest_run": "Our DFT code, r²SCAN+rVV10 relaxation (2 atoms, 5,488 k-points, spin-polarised, 5 steps): 30 s on 16 vCPUs (Intel Xeon)"}, {"method": "SCAN", "program": "VASP 6.6.1", "values": {"formation energy": -0.96}, "magnetic_order": "none"}, {"method": "r²SCAN+rVV10, corrected for spin–orbit coupling", "program": "our DFT code", "structure_from": "r²SCAN+rVV10", "spin_orbit_shift_from": {"formation energy": "r²SCAN+rVV10+SOC in our DFT code", "cohesive energy": "r²SCAN+rVV10+SOC in our DFT code"}, "notes": ["Its formation energy is from ω-Zr (space group P6/mmm, lower in r²SCAN+rVV10 than its usual form) and fcc Ir (space group Fm-3m)."], "values": {"formation energy": -0.813, "cohesive energy": 7.18}, "vCPU_hours": 0.0089, "longest_run": "Our DFT code, r²SCAN+rVV10+SOC single point with density of states (2 atoms, 4,000 k-points): 8 s on 4 vCPUs (AMD EPYC)"}, {"method": "r²SCAN, corrected for spin–orbit coupling", "program": "our DFT code", "structure_from": "r²SCAN", "spin_orbit_shift_from": {"formation energy": "r²SCAN+SOC in our DFT code", "cohesive energy": "r²SCAN+SOC in our DFT code"}, "values": {"formation energy": -0.83, "cohesive energy": 6.82}, "vCPU_hours": 0.013, "longest_run": "Our DFT code, r²SCAN+SOC single point with density of states (2 atoms, 4,000 k-points): 12 s on 4 vCPUs (AMD EPYC)"}], "hybrid functionals": [{"method": "B3LYP", "program": "our DFT code", "values": {"formation energy": -0.979}, "magnetic_order": "ferromagnetic", "vCPU_hours": 3.7, "longest_run": "Our DFT code, B3LYP relaxation (2 atoms, 1,372 k-points, spin-polarised, 5 steps): 6.0 min on 16 vCPUs (Intel Xeon)"}, {"method": "HSE06", "program": "our DFT code", "values": {"formation energy": -0.887}, "magnetic_order": "ferromagnetic", "vCPU_hours": 5.2, "longest_run": "Our DFT code, HSE06 relaxation (2 atoms, 1,372 k-points, spin-polarised, 4 steps): 9.2 min on 16 vCPUs (AMD EPYC)"}, {"method": "HSE06", "program": "VASP 6.6.1", "values": {"formation energy": -0.898}, "magnetic_order": "ferromagnetic, too faint to trust"}, {"method": "HSE06+D3", "program": "our DFT code", "values": {"formation energy": -0.894}, "magnetic_order": "ferromagnetic", "vCPU_hours": 3.4, "longest_run": "Our DFT code, HSE06+D3 relaxation (2 atoms, 1,372 k-points, spin-polarised, 5 steps): 6.0 min on 16 vCPUs (Intel Xeon)"}, {"method": "HSEsol", "program": "our DFT code", "values": {"formation energy": -0.869}, "magnetic_order": "ferromagnetic", "vCPU_hours": 2.6, "longest_run": "Our DFT code, HSEsol relaxation (2 atoms, 1,372 k-points, spin-polarised, 5 steps): 4.2 min on 16 vCPUs (AMD EPYC)"}, {"method": "PBE0", "program": "our DFT code", "values": {"formation energy": -0.893}, "magnetic_order": "ferromagnetic", "vCPU_hours": 3.7, "longest_run": "Our DFT code, PBE0 relaxation (2 atoms, 1,372 k-points, spin-polarised, 4 steps): 6.1 min on 16 vCPUs (AMD EPYC)"}, {"method": "r²SCAN0", "program": "our DFT code", "values": {"formation energy": -1.011}, "magnetic_order": "ferromagnetic", "vCPU_hours": 3.1, "longest_run": "Our DFT code, r²SCAN0 relaxation (2 atoms, 1,372 k-points, spin-polarised, 4 steps): 5.1 min on 16 vCPUs (Intel Xeon)"}, {"method": "r²SCANh", "program": "our DFT code", "values": {"formation energy": -0.89}, "magnetic_order": "ferromagnetic", "vCPU_hours": 4.0, "longest_run": "Our DFT code, r²SCANh single point (2 atoms, 1,372 k-points, spin-polarised): 4.6 min on 16 vCPUs (Intel Xeon)"}, {"method": "HSE06, corrected for spin–orbit coupling", "program": "our DFT code", "structure_from": "HSE06", "spin_orbit_shift_from": {"formation energy": "r²SCAN+SOC in our DFT code"}, "values": {"formation energy": -0.873}, "vCPU_hours": 0.0067, "longest_run": "Our DFT code, r²SCAN+SOC single point with density of states (2 atoms, 4,000 k-points): 6 s on 4 vCPUs (AMD EPYC)"}], "the RPA": [{"method": "RPA", "program": "VASP 6.6.1", "structure_from": "r²SCAN", "qualified_as": {"formation energy": "from hcp Zr"}, "uncertainty_of_the_calculation": {"formation energy": 0.03, "cohesive energy": 0.19}, "notes": ["The RPA's orbitals, r²SCAN's and not PBEsol's, were chosen here partly because they matched measured energies and volumes slightly better, in tests that may have included this crystal."], "values": {"formation energy": -0.82, "cohesive energy": 7.42}}]}, "without_a_value": [{"methods": ["AM05 in VASP"], "why": "It ran, and gave no value of this that we count. Its report says: Elemental Zr couldn't be calculated in AM05, so there is no formation energy."}, {"methods": ["LAK in VASP"], "why": "It gave no result. The electrons settled in another state when the bands were calculated."}, {"methods": ["r²SCAN-L in VASP"], "why": "It gave no result. The structure did not settle into a minimum."}, {"methods": ["AFQMC on cohesion, on r²SCAN in our DFT code"], "why": "Our set-up doesn't run it: As it's set up here, AFQMC walks closed shells at one k-point, so it takes only an insulator without moments, and this crystal isn't one."}, {"methods": ["diffusion Monte Carlo on cohesion, on r²SCAN in our DFT code"], "why": "Our set-up doesn't run it: As it's set up here, diffusion Monte Carlo takes only an insulator without moments, and this crystal isn't one."}]}